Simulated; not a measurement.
{"formula": "BiZn2VO6", "space_group": "P-1", "property": "point defect", "of": {"defect": "O vacancy", "site": ["O", "2i", 0.4448, 0.6222, 0.1944]}, "method": {"name": "DD-RSH-CAM supercell at one k-point, with the atoms held where r²SCAN left them after a search in PBEsol, and corrected for its size", "program": "VASP 6.6.1, with our DFT code for the band gap and the permittivities, and pydefect 0.10.1 for the correction", "known_error": "Seven anion vacancies' levels were 0.2 eV from measured ones on average."}, "caution": "Some of these results are doubtful; see the notes after them.", "values": {"host_band_gap_eV": 5.18, "stable_charges": null, "transition_levels": [{"charges": "+2/+1", "above_valence_band_eV": 2.56, "below_conduction_band_eV": 2.62}, {"charges": "+1/-1", "above_valence_band_eV": null, "below_conduction_band_eV": null}]}, "structure": {"cell": {"a": 5.725, "b": 6.863, "c": 6.897, "alpha": 80.32, "beta": 79.11, "gamma": 80.56}, "sites": [["Bi", "2i", 0.2157, 0.2963, 0.2147], ["Zn", "2i", 0.2762, 0.9082, 0.5885], ["Zn", "2i", 0.2792, 0.3876, 0.6719], ["V", "2i", 0.2284, 0.8052, 0.1148], ["O", "2i", 0.009, 0.3131, 0.8941], ["O", "2i", 0.135, 0.6605, 0.6209], ["O", "2i", 0.1393, 0.9848, 0.279], ["O", "2i", 0.3373, 0.9058, 0.8823], ["O", "2i", 0.3581, 0.1904, 0.494], ["O", "2i", 0.4448, 0.6222, 0.1944]], "relaxed_in": "r²SCAN", "starting_structure": "a calculated one from the Materials Project"}, "ground_state": {"method": "r²SCAN", "program": "our DFT code", "energy_above_hull_meV_per_atom": 3, "magnetic_order": "none"}, "notes_on_the_results": {"notes": ["Charges from +2 to −2 were calculated, in a supercell of 80 atoms whose images lie 10.5 Å apart. There, at one mean-value k-point, away from Γ, VASP relaxed 17 defect structures with PBEsol, and then, with r²SCAN, the best at each charge that the defect held. A relaxation stops, often at its first step in the second functional, once it is predicted to gain under 4 meV more in the first or 8 meV in the second, and that gain is counted. One that runs out of steps may have up to 50 meV left. The size correction (after Kumagai and Oba) uses a static permittivity of 12.7 to 18.4 by axis. Of three sites it is on the one that is lowest at a charge of +2, by 0.80 and 1.64 eV in PBEsol. Its other charges were started only there, and on another site its levels may differ. Of the six sites that O has, only three were calculated.", "VASP then ran DD-RSH-CAM on five of the defect's structures and on the perfect cell, with the atoms held. Those are the states that were stable in r²SCAN or might become so, and the hybrid hasn't tested any other charge. The valence-band top is the perfect cell's highest level, moved by r²SCAN's step from its k-point to the true top, and the gap of 5.2 eV is DD-RSH-CAM's by our DFT code. These values leave out spin–orbit coupling, which narrows the ground state's gap by 0.03 eV. DD-RSH-CAM's share of exact exchange falls from 100% at short range to 22% at long range, which is the inverse of the crystal's electronic permittivity, and is half way between at 0.4 Å. Where a band edge is made of d levels whose shell isn't full, DD-RSH-CAM's gap can be far too wide: by 1 to 3 eV in the monoxides from MnO to NiO (Liu et al., 2020, J. Phys.: Condens. Matter 32, 015502). In our tests it is 0.7 eV too wide in TiO₂, whose shell is empty, and in LiCoO₂, whose cobalt has no moment, it is 6.5 eV where HSE06 gives 4.2.", "The study in r²SCAN has these doubts. At a charge of −1, but for the move of the conduction-band bottom to HSE06's, electrons are bound hardly more deeply than in the perfect crystal, if at all, and may lie on the host. So that charge isn't counted. The closed shell at a charge of 0 came out unstable beside a stable open one, from whose structure it wasn't started. So a lower form or spin of it may have been missed, and its energy and levels aren't settled. A separate search, for the crystal's neutral vacancies, which our DFT code relaxed from a learned potential's guesses, found this defect lower, with a formation energy at the valence-band top of 1.82 eV at a charge of 0, though perhaps on another site. So a stable charge or a level may be missing or wrong here. Whether a charge more negative than 0 is stable isn't known, since that turns on an energy that this method can't give. The hybrid ran only on its structures, so a level beside a charge of 0 and −1 isn't settled here either.", "As the Fermi level rises through the gap, the defect's charge seems to go from +2 to +1, then −1. (+2/+1) lies 2.56 eV above the valence-band top and 2.62 eV below the conduction-band bottom. (+1/−1) isn't settled, and came out 4.22 eV above the valence-band top and 0.96 eV below the conduction-band bottom. It takes more than one electron at once (negative U), and there the charge 0 lies 0.83 eV higher.", "Counting from the valence-band top, the study from r²SCAN's energies, in HSE06's gap of 4.0 eV, has (+2/+1) at 2.70 eV; (+1/−1) at 3.35 eV. That puts (+2/+1) 1.34 eV and (+1/−1) 0.70 eV below HSE06's conduction-band bottom. Not all of that study's levels are settled.", "At a charge of +2, one O atom nearby moves 2.6 Å, into the empty site (so that the vacancy is then on that atom's site), and then has 1 V at 1.69 Å and 1 Zn at 1.99 Å. At a charge of +1, with one unpaired electron and 86% of the atoms' spin on one V, one O atom nearby moves 2.7 Å, into the empty site (so that the vacancy is then on that atom's site), and then has 1 V at 1.71 Å and 1 Zn at 1.96 Å. At a charge of −1, with one unpaired electron and 87% of the atoms' spin on one V, its nearest V (at first 1.71 Å away) moves about 0.1 Å inwards, and its nearest Zn (at first 1.96 Å away) moves about 0.55 Å inwards.", "At a charge of +2, DD-RSH-CAM leaves a force of 1.7 eV/Å, net of any in the perfect cell, on an atom, so that state might gain up to some tenths of an eV by relaxing.", "At a charge of +2 and +1 the vacancy has moved from the site that is named to a neighbouring one, which may be of another kind. Only the nearest neighbours are listed, so longer bonds may be left out.", "The remaining notes are on the crystal's structure and ground state.", "Without spin–orbit coupling, a wide gap in r²SCAN of an oxide of Bi is typically within about 10% of the measured edge of absorption."]}, "run_times": {"this_property": ["Our DFT code, r²SCAN DFPT permittivity and Born charges with their ground state (20 atoms, 36 k-points, further k-points of its own for the field's response): 16 s on 16 vCPUs (AMD EPYC).", "Our DFT code, RPA@r²SCAN dielectric matrix at one q-point with its ground state (20 atoms, 2 k-points, 1,084 empty bands, 150 eV screening cutoff): 25 s on 16 vCPUs (AMD EPYC).", "Our DFT code, DD-RSH-CAM single point (20 atoms, 30 k-points): 1.8 min on 16 vCPUs (AMD EPYC).", "Our DFT code, DD-RSH-CAM's screened stand-in single point with band energies (20 atoms, 30 k-points, bands at 5 k-points): 2.1 min on 16 vCPUs (AMD EPYC).", "Our DFT code, r²SCAN single point (20 atoms, 36 k-points): 10 s on 4 vCPUs (Intel Xeon Platinum 8488C).", "Our DFT code, HSE06 single point with band energies (20 atoms, 30 k-points, bands at 5 k-points): 3.4 min on 16 vCPUs (Intel Xeon).", "Our DFT code, r²SCAN single point with band energies (20 atoms, 80 k-points, bands at 4 k-points): 7 s on 16 vCPUs (Intel Xeon).", "Our DFT code, r²SCAN DFPT Γ-point phonons, permittivity and Born charges with their ground state (20 atoms, 36 k-points, further k-points of its own for the field's response): 37 s on 16 vCPUs (AMD EPYC).", "pydefect, finite-size charge corrections, 21 runs: 1 to 4 s each on 4 vCPUs, summing to 41 s.", "Its runs, timed or not, include those on the perfect crystal, and the semilocal search for the defect's structures."]}}